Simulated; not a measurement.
{"formula": "InGa2As3", "space_group": "Cc", "property": "point defect", "of": {"defect": "As vacancy", "site": ["As", "4a", 0.364, 0.4071, 0.1102]}, "method": {"name": "DD-RSH-CAM supercell at one k-point, with the atoms held where r²SCAN+rVV10 left them after a search in PBEsol, and corrected for its size", "program": "VASP 6.6.1, with our DFT code for the band gap and the permittivities, and pydefect 0.10.1 for the correction", "known_error": "Seven anion vacancies' levels were 0.2 eV from measured ones on average."}, "notes": ["Charges from +3 to −3 were calculated, in a supercell of 48 atoms whose images lie 10.8 Å apart. There, at one mean-value k-point, away from Γ, VASP relaxed 22 defect structures with PBEsol, and then, with r²SCAN+rVV10, the best at each charge that the defect held. A relaxation stops, often at its first step in the second functional, once it is predicted to gain under 4 meV more in the first or 8 meV in the second, and that gain is counted. One that runs out of steps may have up to 50 meV left. The size correction (after Kumagai and Oba) uses a static permittivity of 14.3 to 14.4 by axis. Of three sites it is on the one that is lowest at a charge of +3, by 0.04 and 0.10 eV in PBEsol. Its other charges were started only there, and on another site its levels may differ.", "VASP then ran DD-RSH-CAM on four of the defect's structures and on the perfect cell, with the atoms held. Those are the states that were stable in r²SCAN or might become so, and the hybrid hasn't tested any other charge. The valence-band top is the perfect cell's highest level, moved by r²SCAN's step from its k-point to the true top, and the gap of 1.2 eV is DD-RSH-CAM's by our DFT code. DD-RSH-CAM's share of exact exchange falls from 100% at short range to 8% at long range, which is the inverse of the crystal's electronic permittivity, and is half way between at 0.4 Å."], "caution": "Some of these results are doubtful; see the notes after them.", "structure": {"cell": {"a": 7.085, "b": 12.295, "c": 7.073, "beta": 109.27}, "sites": [["In", "4a", 0, 0.086, 0], ["Ga", "4a", 0.0003, 0.417, -0.0001], ["Ga", "4a", 0.4992, 0.246, -0.0006], ["As", "4a", 0.364, 0.4071, 0.1102], ["As", "4a", 0.3675, 0.2399, 0.6302], ["As", "4a", 0.3918, 0.0817, 0.1321]], "relaxed_in": "r²SCAN+rVV10", "starting_structure": "a calculated one from the Alexandria database"}, "values": {"host_band_gap_eV": 1.15, "stable_charges": [1, 0, -1], "transition_levels": [{"charges": "+1/0", "above_valence_band_eV": 0.73, "below_conduction_band_eV": 0.42}, {"charges": "0/-1", "above_valence_band_eV": 0.74, "below_conduction_band_eV": 0.41}]}, "ground_state": {"method": "r²SCAN+rVV10", "program": "our DFT code", "energy_above_hull_meV_per_atom": 11, "magnetic_order": "none"}, "notes_on_the_results": {"notes": ["As the Fermi level rises through the gap, the defect's charge goes from +1 to 0, then −1. (+1/0) lies 0.73 eV above the valence-band top and 0.42 eV below the conduction-band bottom. (0/−1) lies 0.74 eV above the valence-band top and 0.41 eV below the conduction-band bottom.", "Counting from the valence-band top, the study from r²SCAN+rVV10's energies, in HSE06's gap of 1.0 eV, has (+1/0) at 0.51 eV; (0/−1) at 0.59 eV. That puts (+1/0) 0.50 eV and (0/−1) 0.42 eV below HSE06's conduction-band bottom.", "At a charge of +1, its 2 nearest Ga (at first 2.44 Å away) move by 0.1 to 0.4 Å outwards, and its 2 nearest In (at first 2.61 Å away) move about 0.5 Å inwards. At a charge of 0, with one unpaired electron and 46% of the atoms' spin on one Ga and one In, its 2 nearest Ga (at first 2.44 Å away) move by up to 0.1 Å outwards and 0.2 Å inwards, and its 2 nearest In (at first 2.61 Å away) move by 0.3 to 0.9 Å inwards. At a charge of −1, its 2 nearest Ga (at first 2.44 Å away) move about 0.5 Å inwards, and its 2 nearest In (at first 2.61 Å away) move about 0.45 Å inwards.", "Not every starting structure settled in the search for a distortion that traps an electron at a charge of +1, so a lower state at a charge of 0 may have been missed.", "The charge 0 is stable by only 0.01 eV, which is within this method's error, so it may not be stable at all.", "The remaining notes are on the crystal's structure and ground state.", "At its size, the gap in r²SCAN+rVV10 is typically 20 to 40% too narrow, by our tests, and can be under half the real one."]}, "run_times": {"this_property": ["Our DFT code, r²SCAN DFPT permittivity and Born charges with their ground state (12 atoms, 135 k-points, further k-points of its own for the field's response): 2.9 min on 16 vCPUs (AMD EPYC).", "Our DFT code, RPA@r²SCAN dielectric matrix at one q-point with its ground state (12 atoms, 3 k-points, 1,213 empty bands, 150 eV screening cutoff): 49 s on 16 vCPUs (AMD EPYC).", "Our DFT code, DD-RSH-CAM single point (12 atoms, 4×4×4 k-mesh): 4.7 min on 16 vCPUs (AMD EPYC).", "Our DFT code, DD-RSH-CAM's screened stand-in single point with band energies (12 atoms, 4×4×4 k-mesh, bands at 2 k-points): 5.9 min on 16 vCPUs (AMD EPYC).", "Our DFT code, r²SCAN single point, 2 runs (12 atoms): 11 s (36 k-points) and 29 s (135 k-points) on 4 vCPUs (AMD EPYC).", "Our DFT code, r²SCAN single point with band energies (12 atoms, 100 k-points, bands at 150 k-points): 32 s on 16 vCPUs (AMD EPYC).", "Our DFT code, r²SCAN single point with band energies, 2 runs (12 atoms): 19 s (4×4×4 k-mesh, bands at 4 k-points) and 25 s (100 k-points, bands at 5 k-points) on 4 vCPUs (AMD EPYC).", "Our DFT code, HSE06 single point with band energies (12 atoms, 4×4×4 k-mesh, bands at 2 k-points): 3.1 min on 16 vCPUs (AMD EPYC).", "Our DFT code, r²SCAN DFPT Γ-point phonons, permittivity and Born charges with their ground state (12 atoms, 135 k-points, further k-points of its own for the field's response): 3.8 min on 16 vCPUs (AMD EPYC).", "pydefect, finite-size charge corrections, 28 runs: 2 to 3 s each on 4 vCPUs, summing to 59 s.", "Its runs, timed or not, include those on the perfect crystal, and the semilocal search for the defect's structures."]}}